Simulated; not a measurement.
{"formula": "Li4Sc3PuS8", "space_group": "R-3m", "property": "refractive index and optical absorption", "method": {"name": "r²SCAN by independent particles, moved to HSE06's gap, without excitons, local fields, phonons or spin–orbit coupling", "program": "dft", "known_error": "We have no test on magnets, and in our tests on 54 other crystals with direct gaps over 1.2 eV, it missed the refractive index measured below the gap by 3% on average."}, "notes": ["Spin–orbit coupling, which is left out, splits a partly filled f shell, and may change the gap and this spectrum markedly.", "The onsets share the error of HSE06's gap. We have no test on such magnets, and in our tests on four magnetic dioxides of actinides HSE06 missed the measured gap by 0.3 eV on average.", "The remaining notes are on the crystal's structure and ground state.", "A partly filled 5f shell has several states in r²SCAN, and a calculation can end in one that is up to 0.1 eV per atom above the lowest, with another gap and another ranking of the magnetic orders.", "r²SCAN puts the filled 5f levels of plutonium too high and the empty ones too low, so the real gap may be much wider than r²SCAN's.", "With spin–orbit coupling a gap in r²SCAN is usually too narrow, so it needn't be nearer the real one than the gap without.", "r²SCAN can choose the wrong magnetic order, or give one to a crystal that really has none."], "caution": "Some of these results are doubtful; see the notes after them.", "values": {"refractive_index_at_long_wavelengths": 2.48, "electronic_permittivity": 6.17, "refractive_index_at_589_nm": 2.81, "refractive_index_at_589_nm_by_polarisation": {"across c": 3.0, "along c": 2.44}, "birefringence_at_long_wavelengths": 0.249, "birefringence_at_589_nm": 0.752, "abbe_number": null, "onset_of_direct_absorption_at_1_per_μm_eV": 1.82, "onset_above_band_gap_eV": 0.17, "onset_of_direct_absorption_at_10_per_μm_eV": 2.71, "direct_absorption_at_589_nm_per_μm": 5.7, "efficiency_of_an_ideal_solar_cell_0.5_μm_thick_by_direct_absorption_percent": 24.9}, "structure": {"cell": {"a": 7.553, "c": 18.286}, "sites": [["Li", "3a", 0, 0, 0], ["Li", "9e", 0.5, 0, 0], ["Sc", "9d", 0.5, 0, 0.5], ["Pu", "3b", 0, 0, 0.5], ["S", "6c", 0, 0, 0.2461], ["S", "18h", 0.1588, 0.8412, 0.0853]], "relaxed_in": "r²SCAN", "starting_structure": "a calculated one from the Alexandria database"}, "ground_state": {"method": "r²SCAN", "program": "dft", "energy_above_hull_meV_per_atom": 21, "magnetic_order": "ferromagnetic", "kind_of_order_is_decided_in_this_method": false}, "notes_on_the_results": {"notes": ["Every transition is moved up by 1.01 eV, which makes the least direct gap 1.65 eV, as in HSE06. That is also its band gap. The calculated cell is nearly 4 copies of a smaller one, whose bands it folds together, so the least direct gap here may be an indirect gap of that smaller cell.", "The transition across r²SCAN's least direct gap, at Γ in this cell's folded zone, is weak: its Kane energy 2|p|²/m is 0.15 eV, as a mean over polarisations (0.17 across c and 0.09 along c). That is summed over the 2 transitions within about 0.03 eV of the lowest. The first transition at that point whose mean Kane energy is 1 eV or more lies 2.49 eV higher.", "Some polarisation reaches 1 per μm at 1.76 eV, and at 2.01 eV all of them do, a spread of 0.25 eV. By axis, it is first reached at 1.79 eV across c and 1.97 eV along c.", "Up to 9 eV, the mean ε₂, smoothed by 0.1 eV, has peaks of 1.7 at 2.2 eV, 2.1 at 2.8 eV, 8.8 at 4.5 eV and 8.0 at 6.3 eV.", "Light of 589 nm lies above the direct gap, so the index there is the real part of a complex one, which we haven't tested and which can change fast with the wavelength. The mean index doesn't rise from 656 nm to 486, where it is 2.76 and 2.67, so it has no Abbe number.", "The mean indices, the absorption, its onsets and the efficiency are from n and k averaged over the three principal polarisations, whose permittivities are the eigenvalues of the complex tensor. The electronic permittivity is the mean of those eigenvalues in the static limit, and so needn't be the mean index squared. At 589 nm the three polarisations have indices of 2.45, 2.79 and 3.19, and coefficients 4πk/λ of 1.8, 5.8 and 9.3 per μm. The calculated state has less symmetry than the space group, so the principal polarisations aren't those that the space group singles out, and this spectrum is that of one domain. A figure across c is from ε averaged over that plane. The onsets that are given for single polarisations are for linear ones, which needn't be these. Where the polarisations differ much, a real film or powder can be far from their mean, depending on its grains' size and orientation.", "Sunlight (AM1.5G) offers 24.1 mA/cm² above the band gap of 1.65 eV, of which a film 500 nm thick on a mirror, with no reflection at its front, absorbs 20.2. With only the radiative loss of a perfect absorber with that gap, a film's efficiency would be 24.9%. That is as uncertain as the absorption near the edge.", "The shift exceeds the gap that it corrects, so the strength of the absorption near the edge is uncertain. Where that absorption is strong, the index is uncertain too, even at long wavelengths. In a magnet one shift for all transitions is crude, and those within an ion's own shell, which colour many such crystals, are missing. Its magnetic order, with its orbitals, has less symmetry than the given structure, and so adds to any difference between polarisations. Domains, or warmth, would average that part out. With Pu, spin–orbit coupling could lower the edge by anything from almost nothing to about 1.2 eV, and no value from this spectrum is corrected for that. If p, d or f levels of Pu form a band edge, spin–orbit coupling mixes them, which can brighten a weak or forbidden transition, though not one that parity forbids, and can shrink the spread between polarisations. r²SCAN misplaces the f levels of Pu, so the transitions from or to them are unreliable.", "The order of its orbitals, or a slight distortion, splits polarisations that the given structure makes alike, so the spread of the onsets is unsure, and the birefringence may owe something to that order.", "The remaining notes are on the crystal's structure and ground state.", "The ground state's moments on plutonium are the spins alone, without the orbital moments that spin–orbit coupling brings. The real moments on plutonium, and their order, may be quite different, or they may vanish.", "The magnetic order is undecided, since the lowest states are too close to rank with confidence."]}, "run_times": {"this_property": ["HSE06 single point with band energies, 2 runs (16 atoms, 3×3×3 k-mesh, bands at 8 k-points, spin-polarised): 6.0 to 9.0 min each on 16 vCPUs (Intel Xeon).", "PBEsol+U single point, 2 runs (16 atoms, 2×2×2 k-mesh, spin-polarised): 7 to 13 s each on 4 vCPUs (Intel Xeon).", "PBEsol+U search for the lowest filling of the orbitals (16 atoms, 2×2×2 k-mesh, spin-polarised, light settings): 13 s on 4 vCPUs (Intel Xeon).", "r²SCAN single point with independent-particle optics, 2 runs (16 atoms, 5×5×5 k-mesh, spin-polarised): 55 s (1 k-point for the optics, 50 empty bands) and 10 min (87 empty bands, k·p interpolation between the k-points) on 16 vCPUs (Intel Xeon).", "Together these used 7.0 vCPU-hours."]}}